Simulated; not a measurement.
{"material": "A free film of β (C2/m) Ga2O3 with (010) faces, 12 layers of cations thick, at its crystal's own lattice, bare", "series": ["A free film of β (C2/m) Ga2O3 with (010) faces, at its crystal's own lattice, bare. What changes is the thickness."], "method": "Plane-wave PAW DFT in VASP 6.6.1, with static nuclei and a 600 eV cutoff, on a neutral periodic film of Ga48O72 with 14 Å of vacuum and a dipole correction. It was cut from the crystal's r²SCAN+rVV10 structure (indexed on a cell of 12.246, 3.042 and 5.813 Å at 90.0°, 103.8° and 90.0°), with a face of 5.813 × 12.242 Å at 76.3°. Energies are on a 3×1 k-mesh that is shifted off Γ. There is no vibrational energy, substrate or electrode. The learned potential PET-MAD, with an electrostatic term of ours, relaxed 1606 arrangements of a face on 4 cuts of the crystal, with the inside held, and then 81 whole films. It also relaxed 22 starts made from the forms that like films take at another thickness or strain, in a smaller cell or in a like compound. With steps from PET-MAD, r²SCAN+rVV10 relaxed 7 structures, and this is the lowest that keeps the phase. The others ended +0.19, +0.38, +0.42, +0.94, +1.01 and +1.15 eV from it. No larger cell was searched, and no other phase unless this film or a like one fell into it. Every atom was free, with no symmetry. The other functionals' values are single points on that structure and on its crystal's. By our own marks, a film keeps its phase if at most a twentieth of its middle layers' bonds break, as few are new, and as vectors they lie within 0.35 Å of the crystal's on average. A bond that moves by over 1.2 Å counts as broken.", "known_errors": ["r²SCAN+rVV10's bare surface energies, as means over Wulff shapes, against 17 measured on oxides, nearly all by calorimetry on powders: 28% off on average (our mark is 25%), and 7 are too large in size; the changes between them are 79% off (mark 50%), and 37 of 49 go the right way. This missed our marks. The measurements disagree too: monoclinic ZrO2 has 3.45 J/m² by its heat of solution (Radha et al., 2009), and 1.93 by that of adsorbing water (Drazin and Castro, 2015).", "r²SCAN+rVV10's shifts of the outer atoms, against 18 from diffraction on TiO2, Al2O3, MgO and ZnO: 64% off on average (our mark is 40%), and 12 are too large in size; 16 of 18 have the right sign. This missed our marks.", "The crystals' ionisation energies in HSE06, one-shot or self-consistent, against 9 from photoemission on oxides and GaN: 7% off on average (our mark is 10%), and 3 are too large in size; the changes between them are 71% off (mark 50%), and 24 of 27 go the right way. This missed our marks.", "A search with twice the effort, from another seed, found a lower form, by over 0.02 J/m², in 0 of 40 bare films that keep their phase. The largest gain was 0.00 J/m², or 0% of their mean surface energy.", "The records give the forms so found, but a film with no such start may have missed as much.", "In PBEsol, Quantum ESPRESSO's energies for each area differ from VASP's by 1.1% on average, in 82 of our bare films.", "On average over the 11 of our bare Ga2O3 films that had both, one-shot HSE06 differs from self-consistent HSE06 by 0.3% in the energy for each area, +0.09 eV (+1.2%) in the ionisation energy and +0.02 eV (+0.5%) in the gap."], "thickness_at_the_crystal's_density_nm": 1.83, "r²SCAN+rVV10_phase": "Of the 120 bonds that its middle has as cut, it has broken 0, and it has made 0 new. As vectors they lie 0.02 Å from the crystal's. The coordination there is 4.9. So it keeps its phase.", "energies": {"about": "The film's energy over that of its crystal, for the area of its two faces, so it's their mean.", "surface_energy_J_per_m2": {"r²SCAN+rVV10": 1.78, "r²SCAN": 1.527, "PBEsol": 1.361, "LDA": 1.616, "spread_as_percent_of_the_main_value": 24}, "the_compound's_usual_phase": "β (C2/m)", "the_film's_energy_over_that_phase's_crystal_meV_per_cation": {"r²SCAN+rVV10": 320.1, "r²SCAN": 274.5, "PBEsol": 244.7, "LDA": 290.6}}, "r²SCAN+rVV10_stress": {"about": "The film's stress beyond its crystal's, as the mean of its two faces. It's positive where a face would shrink, and x is along the cell's first axis.", "surface_stress_N_per_m": {"xx": -0.31, "yy": 2.44, "xy": 0.51}}, "levels_eV": {"the_top's_vacuum_over_the_bottom's": {"r²SCAN+rVV10": 0.0, "r²SCAN": 0.0, "PBEsol": 0.0, "LDA": 0.0}}, "r²SCAN+rVV10_structure": {"about": "Coordinations are Hoppe's effective ones, with their weighted bond lengths. An anion's charge is Bader's, with its hydrogens'. A face's anions are those down to 1.2 Å under its outer layer of cations.", "space_group_within_0.05_A": "P2/c", "its_cut_leaves_two_like_faces": true, "the_crystal": {"coordination": 4.9, "bond_A": 1.931, "bader_charge_e": 1.95, "anions": ["4 O on 3 cations at 1.89 Å, -1.30 e", "2 O on 4 cations at 2.01 Å, -1.30 e"]}, "layers_of_cations_from_the_top": {"coordination": [4.3, 4.5, 4.8, 4.9, 4.9, 4.9, 4.9, 4.9, 4.9, 4.8, 4.5, 4.3], "bond_A": [1.922, 1.897, 1.93, 1.93, 1.93, 1.93, 1.93, 1.93, 1.93, 1.93, 1.897, 1.922], "bader_charge_e": [1.89, 1.92, 1.95, 1.95, 1.95, 1.95, 1.95, 1.95, 1.95, 1.95, 1.92, 1.89]}, "spacings_between_them_A": [1.739, 1.473, 1.55, 1.504, 1.53, 1.511, 1.53, 1.504, 1.55, 1.473, 1.739], "their_changes_from_the_crystal's_percent": [14.4, -3.1, 1.9, -1.1, 0.6, -0.7, 0.6, -1.1, 1.9, -3.1, 14.3], "each_face's_anions_and_any_foreign_ones_inside": {"top": ["2 O on 2 cations at 1.83 Å, -1.19 e", "4 O on 3 cations at 1.94 Å, -1.27 e"], "bottom": ["2 O on 2 cations at 1.83 Å, -1.19 e", "4 O on 3 cations at 1.94 Å, -1.27 e"]}, "cell_A": [[5.813, 0.0, 0.0], [2.898, 11.894, 0.0], [0.0, 0.0, 33.7]], "fractional_positions": {"O": "0.9762 0.1498 0.7919; 0.0281 0.8497 0.7918; 0.1410 0.3460 0.7462; 0.7530 0.9897 0.7461; 0.8613 0.6540 0.7461; 0.2506 0.0099 0.7460; 0.3872 0.1792 0.7049; 0.6153 0.8208 0.7048; 0.7504 0.4982 0.7037; 0.2518 0.5018 0.7037; 0.9220 0.1774 0.7012; 0.0804 0.8223 0.7011; 0.7407 0.0043 0.6590; 0.2608 0.9956 0.6589; 0.4503 0.6657 0.6570; 0.5513 0.3342 0.6570; 0.1031 0.3265 0.6560; 0.8984 0.6734 0.6559; 0.2424 0.5045 0.6133; 0.7586 0.4954 0.6133; 0.3855 0.1727 0.6131; 0.6154 0.8272 0.6131; 0.9403 0.1644 0.6122; 0.0606 0.8355 0.6122; 0.7394 0.0039 0.5679; 0.2609 0.9960 0.5678; 0.4451 0.6657 0.5673; 0.1095 0.3269 0.5673; 0.8909 0.6730 0.5673; 0.5554 0.3342 0.5673; 0.6113 0.8270 0.5226; 0.2406 0.5038 0.5226; 0.9431 0.1655 0.5226; 0.3886 0.1729 0.5226; 0.7593 0.4961 0.5226; 0.0568 0.8345 0.5226; 0.7404 0.0038 0.4774; 0.4430 0.6654 0.4774; 0.1111 0.3269 0.4774; 0.5566 0.3344 0.4774; 0.8884 0.6729 0.4774; 0.2590 0.9961 0.4774; 0.9444 0.1657 0.4327; 0.6089 0.8269 0.4327; 0.0548 0.8342 0.4327; 0.3903 0.1730 0.4327; 0.2388 0.5039 0.4321; 0.7603 0.4960 0.4321; 0.4392 0.6644 0.3878; 0.5596 0.3355 0.3877; 0.1143 0.3272 0.3869; 0.8844 0.6727 0.3869; 0.7414 0.0045 0.3867; 0.2575 0.9953 0.3867; 0.3969 0.1734 0.3440; 0.6016 0.8264 0.3440; 0.9487 0.1657 0.3430; 0.0498 0.8341 0.3430; 0.2392 0.5043 0.3410; 0.7594 0.4956 0.3410; 0.5783 0.3223 0.2988; 0.4201 0.6774 0.2988; 0.2484 0.9981 0.2963; 0.7498 0.0017 0.2963; 0.1132 0.3207 0.2951; 0.8852 0.6791 0.2951; 0.7482 0.5099 0.2539; 0.2506 0.4898 0.2539; 0.6389 0.8460 0.2538; 0.3591 0.1539 0.2538; 0.5255 0.3497 0.2082; 0.4735 0.6498 0.2081", "Ga": "0.0022 0.9997 0.7825; 0.8781 0.8208 0.7468; 0.1253 0.1789 0.7468; 0.0012 0.5000 0.7391; 0.7009 0.0889 0.7061; 0.3015 0.9109 0.7060; 0.3267 0.3402 0.6983; 0.6753 0.6597 0.6983; 0.7888 0.4086 0.6592; 0.2127 0.5913 0.6592; 0.8554 0.8435 0.6577; 0.1459 0.1564 0.6576; 0.7004 0.0901 0.6135; 0.3006 0.9099 0.6135; 0.3394 0.3416 0.6114; 0.6615 0.6583 0.6114; 0.2061 0.5906 0.5679; 0.7943 0.4093 0.5679; 0.8459 0.8419 0.5677; 0.1545 0.1581 0.5677; 0.7038 0.0908 0.5227; 0.2962 0.9091 0.5227; 0.3437 0.3412 0.5222; 0.6563 0.6587 0.5221; 0.8435 0.8412 0.4778; 0.1561 0.1587 0.4778; 0.2036 0.5907 0.4773; 0.7960 0.4091 0.4773; 0.3453 0.3418 0.4323; 0.6538 0.6580 0.4323; 0.7055 0.0906 0.4321; 0.2937 0.9093 0.4321; 0.1605 0.1583 0.3886; 0.8384 0.8415 0.3886; 0.1993 0.5901 0.3865; 0.7995 0.4099 0.3865; 0.3540 0.3435 0.3423; 0.6445 0.6563 0.3423; 0.7112 0.0913 0.3408; 0.2874 0.9085 0.3408; 0.1734 0.1597 0.3017; 0.8249 0.8402 0.3017; 0.7994 0.4109 0.2939; 0.1989 0.5889 0.2939; 0.4991 0.9999 0.2609; 0.3755 0.3208 0.2532; 0.6229 0.6789 0.2532; 0.4995 0.4998 0.2175"}}, "run_times": ["a crystal's r²SCAN+rVV10 relaxation in VASP, with steps from PET-MAD (10 atoms): 616 s on 16 vCPUs (AMD EPYC).", "a search of the faces with the learned potential PET-MAD, 5 runs (120 atoms): 384 to 1,274 s each on 16 vCPUs (Intel Xeon).", "a film's r²SCAN+rVV10 relaxation in VASP, with steps from PET-MAD, 8 runs (120 atoms): 2,449 to 4,203 s each on 32 vCPUs (AMD EPYC, Intel Xeon).", "relaxations with the learned potential PET-MAD, 4 runs (120 atoms): 40 to 144 s each on 8 vCPUs (AMD EPYC, Intel Xeon).", "a film's single points in VASP, in r²SCAN+rVV10, r²SCAN, PBEsol and the LDA, with Bader's charges by critic2 (120 atoms): 6,359 s on 32 vCPUs (AMD EPYC).", "a crystal's single points in VASP, in r²SCAN+rVV10, r²SCAN, PBEsol and the LDA, with Bader's charges by critic2 (10 atoms): 716 s on 8 vCPUs (AMD EPYC).", "a crystal's single points in VASP, in r²SCAN+rVV10, r²SCAN, PBEsol and the LDA, with Bader's charges by critic2 (10 atoms): 281 s on 16 vCPUs (Intel Xeon).", "a crystal's one-shot HSE06 single point in VASP, after one in r²SCAN+rVV10, 2 runs (10 atoms): 464 to 1,780 s each on 16 vCPUs (AMD EPYC)."]}